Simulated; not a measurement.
{"formula": "CaCuF4", "space_group": "I4/mcm", "property": "lattice thermal conductivity", "of": {"temperature_K": 600}, "method": {"name": "the phonons' Boltzmann equation with three-phonon, four-phonon and isotope scattering but none by spins, and wave-like tunnelling between branches, on forces from r²SCAN", "program": "The DFT code, phono3py 4.13 and FourPhonon 1.3, with our own scripts for the force constants", "known_error": "In our test of r²SCAN near 300 K on 7 crystals with such strongly damped phonons, it was typically a factor of 1.4 from the measured value, and mostly too low. None of those was a metal or a magnet, or held hydrogen."}, "notes": ["The conductivity is a mean over directions, for the perfect lattice as it is at 0 K, whether or not that survives to this temperature.", "The force constants were fitted to the forces in 40 randomly displaced supercells, with Born charges found by perturbation theory with PBEsol+U, on the crystal as relaxed in that, with a U of 7 eV on Cu.", "The forces are those of the antiferromagnetic state that was calculated, at 0 K. Heat that the spins carry is left out, and so is their scattering of phonons. That scattering would lower the lattice's part, above all where the spins are disordered. In our test at 300 K, MnF₂, MnO and MnTe, and NiO and Fe₂O₃ with a U, came out at 0.7 to 1.4 times their measured conductivities, but Cr₂O₃ at 3.4 times.", "The strongest bonds set the cubic forces' share, which says little of a loosely held atom.", "The carriers' medians are weighted by the heat that each mode carries, and that of the free path needn't be the product of the other two. These medians follow whichever modes still carry the heat, so more scattering can raise them.", "Branches are counted from the lowest at each wavevector.", "The phonons' mesh has 810 wavevectors, and a listed mode's share of the heat is that of all its equivalent wavevectors together. The modes nearest Γ also stand for the longer waves that the mesh misses, so their shares, and those of the lowest frequencies, depend on the mesh. The four-phonon rates are sampled at random, so the lifetime and share of a mode that is scattered mostly that way can be far off.", "Tunnelling between branches is in the conductivity, and is left out of the shares of the heat and of the medians.", "The grains' walls are taken to scatter every phonon. The values by axis within one grain have the bulk crystal's tunnelling.", "The heat capacity and the diffusivity too are the vibrations' alone.", "Wavevectors q are in the reciprocal axes of the conventional cell.", "The remaining notes are on the crystal's structure and ground state.", "r²SCAN can choose the wrong magnetic order, or give one to a crystal that really has none."], "caution": "Some of these results are doubtful; see the notes after them.", "values": {"conductivity_W_per_m_K": 2.6, "conductivity_by_axis_W_per_m_K": {"a": 2.6, "b": 2.6, "c": 2.8}, "isotopically_pure_conductivity_W_per_m_K": 2.6, "conductivity_in_100_nm_grains_W_per_m_K": 2.2, "conductivity_by_axis_within_one_100_nm_grain_W_per_m_K": {"a": 2.2, "b": 2.2, "c": 2.3}, "frequency_below_which_heat_is_carried_in_100_nm_grains_cm-1": {"50%": 73, "90%": 251}, "percent_of_heat_by_the_lowest_three_branches_in_100_nm_grains": 64, "lattice_thermal_diffusivity_mm2_per_s": 0.82, "isochoric_heat_capacity_MJ_per_m3_K": 3.19, "heat_carriers": {"median_free_path_nm": 12, "median_speed_km_per_s": 2.9, "median_lifetime_ps": 3.7, "percent_of_heat_capacity_that_carries_half_the_heat": 0.74}, "frequency_below_which_heat_is_carried_cm-1": {"50%": 61, "90%": 233}, "percent_of_heat_by_frequency_cm-1": {"0 to 50": 36, "50 to 100": 34, "100 to 150": 9, "150 to 200": 7, "200 to 250": 5, "250 to 300": 4, "over 300": 4}, "percent_of_heat_by_branch": {"1": 21, "2": 28, "3": 22, "4": 1, "5": 1, "6": 1, "7 to 36": 26}, "modes_that_carry_the_most_heat": [{"branch": 2, "at": "q = (1/9, 0, 1/5)", "equivalent_wavevectors": 8, "frequency_cm-1": 31, "speed_km_per_s": 3.2, "lifetime_ps": 23, "percent_of_heat": 5.1}, {"branch": 3, "at": "q = (1/9, 0, 0)", "equivalent_wavevectors": 4, "frequency_cm-1": 39, "speed_km_per_s": 5.5, "lifetime_ps": 12, "percent_of_heat": 4.7}, {"branch": 3, "at": "q = (1/9, 0, 1/5)", "equivalent_wavevectors": 8, "frequency_cm-1": 55, "speed_km_per_s": 5.6, "lifetime_ps": 6.3, "percent_of_heat": 4.2}, {"branch": 3, "at": "q = (0, 0, 1/5)", "equivalent_wavevectors": 2, "frequency_cm-1": 42, "speed_km_per_s": 6.5, "lifetime_ps": 16, "percent_of_heat": 4.0}, {"branch": 2, "at": "q = (1/9, 1/9, 1/5)", "equivalent_wavevectors": 8, "frequency_cm-1": 38, "speed_km_per_s": 3.2, "lifetime_ps": 14, "percent_of_heat": 2.7}, {"branch": 1, "at": "q = (1/9, 0, 0)", "equivalent_wavevectors": 4, "frequency_cm-1": 20, "speed_km_per_s": 2.9, "lifetime_ps": 23, "percent_of_heat": 2.5}, {"branch": 2, "at": "q = (1/9, 0, 0)", "equivalent_wavevectors": 4, "frequency_cm-1": 23, "speed_km_per_s": 3.3, "lifetime_ps": 18, "percent_of_heat": 2.5}, {"branch": 1, "at": "q = (1/9, 0, 1/5)", "equivalent_wavevectors": 8, "frequency_cm-1": 30, "speed_km_per_s": 3.2, "lifetime_ps": 9.2, "percent_of_heat": 2.0}], "heat_capacity_weighted_anharmonic_linewidth_percent_of_frequency": 6.6, "cubic_forces_at_classical_thermal_displacements_percent_of_harmonic": 28, "four_phonon_percent_of_heat_carrying_phonons_scattering": 16, "tunnelling_percent_of_conductivity": 23}, "structure": {"cell": {"a": 5.388, "c": 10.293}, "sites": [["Ca", "4a", 0, 0, 0.25], ["Cu", "4d", 0, 0.5, 0], ["F", "16l", 0.1787, 0.6787, 0.1278]], "relaxed_in": "r²SCAN", "starting_structure": "a measured one from the Crystallography Open Database"}, "ground_state": {"method": "r²SCAN", "program": "dft", "energy_above_hull_meV_per_atom": 0, "magnetic_order": "antiferromagnetic"}, "notes_on_the_results": {"notes": ["The conductivity would be 17% higher without four-phonon scattering, and unchanged in the relaxation-time approximation.", "Our own correction for the longest sound waves, which phono3py's mesh samples poorly, gives 11% of the conductivity.", "Tunnelling isn't calculated again for the mean values without four-phonon scattering, with one isotope of each element and in grains, but is held at 0.60 W/(m K).", "By the fitted force constants, the lowest optical mode at Γ is 104 cm⁻¹, with 99% of its kinetic energy on F; and the lowest mode of the waves that double the cell, at the zone-boundary point q = (0, 0, 1), is 54 cm⁻¹, with 81% of its kinetic energy on F and 19% on Ca.", "At 600 K its phonons are strongly damped. Heat then also shifts their frequencies, which is left out, and can change the value by a third or more.", "A separate calculation of its harmonic spectrum, by frozen waves, found no imaginary mode at its own wavevectors.", "The remaining notes are on the crystal's structure and ground state.", "Without a U, the gap in r²SCAN of a compound with moments on an open d shell can be several times too narrow."]}, "run_times": {"this_property": ["Drawing of randomly displaced supercells: 1 s on 4 vCPUs (AMD EPYC).", "r²SCAN single point, 44 runs (spin-polarised): from 13 s (72 atoms, 4 k-points) to 78 s (120 atoms, 2×2×2 k-mesh) on 16 vCPUs, summing to 24 min.", "PBEsol+U single point, 5 runs (24 atoms, spin-polarised): from 10 s (16 k-points, light settings) to 25 s (128 k-points) on 4 vCPUs (AMD EPYC), summing to 71 s.", "PBEsol+U search for the lowest filling of the orbitals, 2 runs (24 atoms, 8 k-points, spin-polarised, light settings): 6 to 15 s each on 4 vCPUs (AMD EPYC).", "PBEsol+U relaxation (24 atoms, 36 k-points, spin-polarised, 5 steps): 10 s on 16 vCPUs (AMD EPYC).", "PBEsol+U single point with band energies, 2 runs (24 atoms, 128 k-points, spin-polarised): 13 s (bands at 13 k-points) and 20 s (bands at 43 k-points) on 16 vCPUs (AMD EPYC).", "PBEsol+U DFPT permittivity and Born charges with their ground state (24 atoms, 36 k-points, spin-polarised): 85 s on 16 vCPUs (AMD EPYC).", "phono3py and FourPhonon, phonon Boltzmann transport with three-phonon scattering and randomly sampled four-phonon processes, after a fit of force constants to given forces (12 atoms, 810 three-phonon q-points): 3.2 min on 16 vCPUs (Intel Xeon).", "Together these used 7.9 vCPU-hours."]}}